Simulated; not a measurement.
{"formula": "Gd2Zr2O7", "space_group": "Fd-3m", "property": "relaxed structure and formation energy", "method": {"name": "r²SCAN", "program": "dft", "known_error": "On oxides and halides in our tests, it missed measured formation enthalpies by 0.07 eV per atom and volumes by 1% on average. Its competing phases and elements may have used any of our builds. Put on one zero, their energies agreed within 0.13 meV per atom in nine of ten, but about one magnetic run in fifty ended in another state."}, "notes": ["A learned potential took the relaxation's first steps, and DFT finished it. No distortion of lower symmetry was looked for, except any that an order of spins or orbitals brings, so the crystal may be unstable against one.", "The hull is built from a list of measured and predicted phases of these elements, in the same method. Most of those were relaxed by a learned potential and then loosely by DFT, which in a few left the potential's cell as it was.", "In our tests the cohesive energies of 22 transition metals missed by 0.4 eV per atom on average, and a compound carries its elements' errors in proportion.", "A label such as O1 counts that element's sites, in the structure's order.", "The formation energy is relative to ferromagnetic hcp Gd, ω-Zr (lower in r²SCAN than its usual form) and O₂ molecules.", "The relaxed crystal is itself among the listed phases, one from the Materials Project.", "The gap in r²SCAN is typically 20 to 30% too narrow, by our tests.", "r²SCAN can choose the wrong magnetic order, or give one to a crystal that really has none."], "values": {"formation_energy_eV_per_atom": -3.746, "energy_above_hull_meV_per_atom": 19, "cohesive_energy_eV_per_atom": 7.32, "band_gap_eV": 3.55, "gap_is_direct": false, "least_direct_gap_eV": 3.65, "density_g_per_cm3": 6.85, "volume_Å3_per_atom": 13.43, "magnetic_order": "antiferromagnetic", "kind_of_order_is_decided_in_this_method": true, "net_moment_μB_per_formula_unit": 0.0, "dimensions_of_bonding": 3, "is_polar": false, "nearest_neighbours_Å": {"Zr–O": 2.09, "Gd–O": 2.29}, "neighbours": {"Gd": "8 O (2 at 2.29 and 6 at 2.54 Å) [distorted GdO₈ cube]", "Zr": "6 O at 2.09 Å [ZrO₆ octahedron, angles 81 to 99°]", "O1": "4 Gd at 2.29 Å", "O2": "2 Zr at 2.09 Å (127° apart) and 2 Gd at 2.54 Å"}, "shortest_distances_of_other_pairs_Å": {"Gd–Gd": 3.74, "Gd–Zr": 3.74, "Zr–Zr": 3.74}, "lowest_mixture_of_other_formulas": [{"formula": "Gd4Zr3O12", "space_group": "P-1", "share_of_atoms": 0.864, "formation_energy_eV_per_atom": -3.768, "structure_is_by_analogy": true}, {"formula": "ZrO2", "space_group": "P2_1/c", "share_of_atoms": 0.136, "formation_energy_eV_per_atom": -3.742, "structure_is_from": "the Materials Project"}], "energy_above_that_mixture_meV_per_atom": 19}, "structure": {"origin_choice": 2, "cell": {"a": 10.572}, "sites": [["Gd", "16c", 0, 0, 0], ["Zr", "16d", 0.5, 0.5, 0.5], ["O", "8a", 0.125, 0.125, 0.125], ["O", "48f", 0.4122, 0.125, 0.125]], "relaxed_in": "r²SCAN", "before_relaxation": {"source": "a calculated one from the Materials Project", "space_group": "Fd-3m", "origin_choice": 2, "cell": {"a": 10.573}, "sites": [["Gd", "16c", 0, 0, 0], ["Zr", "16d", 0.5, 0.5, 0.5], ["O", "8a", 0.125, 0.125, 0.125], ["O", "48f", 0.412, 0.125, 0.125]]}}, "measured": ["The measured Weiss temperature is −7.7 K (quoted by Nallamuthu et al., arXiv:2402.14413, 2024).", "The measured effective moment of the f ion is 7.83 μB (quoted by Nallamuthu et al., arXiv:2402.14413, 2024).", "The measured bulk modulus is 174 GPa (quoted by Zhang et al., Scientific Reports, 2017).", "The measured isotropic shear modulus is 92 GPa (quoted by Zhang et al., Scientific Reports, 2017).", "The measured isotropic Young's modulus is 236 GPa (quoted by Zhang et al., Scientific Reports, 2017).", "The measured isotropic Poisson's ratio is 0.274 (quoted by Zhang et al., Scientific Reports, 2017).", "The measured Debye temperature is 513 K (quoted by Zhang et al., Scientific Reports, 2017)."], "notes_on_the_results": {"notes": ["Through its 8 O, Gd shares edges with 6 Gd and 6 Zr. Through its 6 O, Zr shares edges with 6 Gd, and corners with 6 Zr (Zr–O–Zr 127°).", "Learned potentials relaxed some other structures of this formula and put them higher, and DFT didn't calculate them, so one may still be lower. Of those with another symmetry than this one, the nearest are in space groups Pmna and Imma, and are estimated to lie about 90 and 195 meV per atom higher.", "The band gap is indirect, from X to Γ. The least direct gap lies at Γ."]}, "run_times": {"relaxation_and_ground_state": ["The learned potential PET-OMat, first guess at the structure, which DFT may not use (22 atoms): 8 s on 4 vCPUs (Intel Xeon).", "r²SCAN single point, 8 runs (22 atoms, spin-polarised): from 7 s (3×3×3 k-mesh, light settings) to 53 s (5×5×5 k-mesh) on 4 vCPUs, summing to 2.9 min.", "r²SCAN single point, 2 runs (44 atoms, 32 k-points, spin-polarised, light settings): 24 to 26 s each on 16 vCPUs (AMD EPYC).", "r²SCAN relaxation (22 atoms, 3×3×3 k-mesh, spin-polarised, 5 steps): 13 s on 4 vCPUs (Intel Xeon Gold 6455B).", "r²SCAN single point with band energies (22 atoms, 5×5×5 k-mesh, bands at 52 k-points, spin-polarised): 4 s on one H100 GPU.", "r²SCAN single point with band energies (22 atoms, 5×5×5 k-mesh, bands at 8 k-points, spin-polarised): 54 s on 4 vCPUs (Intel Xeon 6975P-C).", "Together these used 30 vCPU-minutes and 4 s of an H100."]}}